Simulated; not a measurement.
{"formula": "La3TiSb5", "space_group": "P6_3/mcm", "property": "pair of antisites", "of": {"defect": "La and Ti on each other's sites", "charge": 0}, "method": {"name": "r²SCAN+rVV10 supercell, relaxed in a fixed cell", "program": "dft", "known_error": "It wasn't checked against measurement; in our tests larger cells changed it by up to 0.52 eV, and may change it by more where the two atoms aren't neighbours or leave their sites."}, "notes": ["Two nearby atoms of unlike elements, from among La, Sb and Ti, were exchanged in a supercell of 54 atoms that repeats every 9.6 Å, and all atoms were relaxed in the fixed cell.", "An element's sites are numbered in the order in which the structure lists them.", "The values leave out spin–orbit coupling."], "values": {"energy_to_exchange_two_nearby_atoms_eV": 3.37}, "structure": {"cell": {"a": 9.566, "c": 6.278}, "sites": [["La", "6g", 0.3819, 0, 0.25], ["Ti", "2b", 0, 0, 0], ["Sb", "4d", "1/3", "2/3", 0], ["Sb", "6g", 0.7518, 0, 0.25]], "relaxed_in": "r²SCAN+rVV10", "starting_structure": "a calculated one from the Materials Project"}, "ground_state": {"method": "r²SCAN+rVV10", "program": "dft", "energy_above_hull_meV_per_atom": 0, "magnetic_order": "none"}, "notes_on_the_results": {"notes": ["The cheapest pair that stays exchanged is La–Ti (3.98 Å), whose exchange takes 3.37 eV.", "The mean distance to the atoms that were nearest to each site goes from 3.36 to 3.28 Å with Ti on La's site (9 Sb, which end at 3.03 to 4.04 Å) and from 2.92 to 3.15 Å with La on Ti's site (2 Ti and 6 Sb, which end at 3.06 to 3.36 Å). Those atoms are each site's nearest before the swap, and needn't be so afterwards.", "The exchanged atoms' moments: Ti +1.1 μB, against +0.0 on its own site. Each is counted in a sphere whose size follows the atom's shortest bond, so part of a change can come from that. It has a moment of 1.73 μB.", "The final run's finer k-points lowered the swap's energy by 0.09 eV, which is included. A learned potential (PET-OMat) gave DFT its first guesses, and found no other low minimum by pushing the atoms around this pair, leaving aside any in which it goes back. Also relaxed: La–Sb1 (3.37 Å), 1.14 eV higher; Sb2–Ti (5.27 Å), 2.36 eV higher. Part of that comparison is only on the relaxation's coarser k-points. La–Sb2 (3.21 Å) and Sb2–Ti (2.85 Å) don't count, since on relaxing one of the two atoms goes back to its own site. Further pairs were relaxed only with that potential, which puts La–Sb2 (3.39 Å), La–Sb2 (3.54 Å) and Sb1–Ti (5.52 Å) higher, though it can misrank them."]}, "run_times": {"this_property": ["The learned potential PET-OMat, relaxations of a supercell with an antisite pair, 2 runs (54 atoms): 20 s (1 defect position) and 52 s (7 defect positions) on 16 vCPUs (AMD EPYC).", "r²SCAN+rVV10 relaxation in a fixed cell, 10 runs (54 atoms, 18 k-points): from 45 s (5 steps) to 8.5 min (spin-polarised, 9 steps) on 16 vCPUs, summing to 44 min.", "r²SCAN+rVV10 single point, 10 runs: from 33 s (18 atoms, 324 k-points) to 12 min (54 atoms, 108 k-points, spin-polarised) on 16 vCPUs, summing to 70 min.", "r²SCAN+rVV10 single point (18 atoms, 54 k-points): 37 s on 4 vCPUs (Intel Xeon).", "Together these used 31 vCPU-hours.", "Its runs, timed or not, include those on the perfect crystal."]}}